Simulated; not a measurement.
{"formula": "Sc2ZrF11", "space_group": "Ibam", "property": "phonon spectrum", "method": {"name": "harmonic phonons by finite displacements in r²SCAN", "program": "Our DFT code for the forces and phonopy 4.13 for the interpolation, with our own scripts for the force constants and sums", "known_error": "In our tests of r²SCAN, 11 of 136 crystals with a measured structure had an imaginary mode, and in 7 crystals whose lowest mode was at 20i to 73i cm⁻¹, VASP's lay within 9 cm⁻¹ of it."}, "notes": ["The force constants are from frozen waves at 5 distinct wavevectors, on a superlattice that is at least 15 Å across.", "The LO–TO splitting is from Born charges and ε∞ found by perturbation theory in our DFT code with PBEsol, on the crystal as relaxed in PBEsol, so the longitudinal modes and the highest frequency are less sure than the rest.", "The zone's boundary is listed only where a wave doubles the cell.", "The dispersion's lines are in the reciprocal axes of the conventional cell, and run from Γ up to the wave that doubles the primitive cell. A point with * is interpolated, which is least sure for the lowest branches, and can make a real mode imaginary. At ζ = 0 the longitudinal modes have their shift for that direction.", "A negative frequency is an imaginary one.", "Wavevectors q are in the reciprocal axes of the conventional cell.", "The remaining notes are on the crystal's structure and ground state.", "Where the moments lie on non-metals, the gap in r²SCAN can be far narrower than a hybrid functional's.", "r²SCAN can choose the wrong magnetic order, or give one to a crystal that really has none."], "caution": "Some of these results are doubtful; see the notes after them.", "structure": {"cell": {"a": 7.663, "b": 9.614, "c": 10.229}, "sites": [["Sc", "8j", 0.1611, 0.3062, 0], ["Zr", "4a", 0, 0, 0.25], ["F", "4d", 0.5, 0, 0], ["F", "8j", 0.1096, 0.6938, 0], ["F", "16k", 0.101, 0.1694, 0.1437], ["F", "16k", 0.2098, 0.0763, 0.3657]], "relaxed_in": "r²SCAN", "starting_structure": "a calculated one from the Alexandria database"}, "values": {"has_imaginary_modes": true, "most_imaginary_frequency_cm-1": -31, "most_imaginary_at": "Γ", "highest_frequency_cm-1": 655, "optical_frequencies_at_gamma_cm-1": [-31, 39, 51, 67, 80, 92, 93, 98, 98, 109, 121, 134, 134, 138, 142, 156, 161, 162, 166, 173, 176, 181, 183, 190, 190, 198, 208, 209, 214, 219, 219, 233, 246, 246, 254, 256, 257, 260, 265, 277, 277, 279, 279, 296, 298, 298, 310, 312, 318, 323, 323, 340, 349, 350, 351, 354, 365, 370, 370, 389, 400, 402, 402, 403, 405, 418, 422, 427, 438, 439, 440, 456, 456, 458, 471, 472, 538, 565, 575, 604, 629], "frequencies_at_zone_boundary_cm-1": {"q = (0, 0, 1)": [-28, 24, 41, 66, 79, 84, 96, 99, 100, 109, 115, 116, 127, 130, 132, 138, 144, 149, 151, 158, 162, 176, 186, 187, 189, 198, 198, 203, 209, 218, 229, 231, 234, 237, 245, 252, 254, 256, 260, 262, 265, 277, 280, 283, 285, 291, 292, 299, 302, 308, 312, 313, 325, 326, 327, 330, 336, 340, 341, 345, 346, 357, 369, 388, 400, 409, 413, 414, 414, 414, 415, 417, 431, 446, 458, 460, 461, 474, 559, 570, 588, 591, 654, 655], "q = (1/2, 1/2, 0)": [31, 55, 57, 71, 81, 83, 90, 90, 95, 103, 107, 118, 121, 128, 132, 132, 136, 141, 151, 160, 162, 163, 169, 173, 174, 177, 200, 202, 209, 214, 215, 218, 225, 233, 246, 246, 253, 259, 259, 267, 270, 281, 288, 288, 290, 295, 297, 304, 306, 308, 312, 314, 320, 327, 329, 329, 333, 338, 341, 359, 369, 369, 377, 391, 395, 401, 401, 414, 415, 421, 428, 432, 435, 442, 452, 452, 454, 460, 561, 566, 577, 621, 624, 640], "q = (0, 1/2, 1/2)": [40, 40, 65, 65, 73, 73, 86, 86, 100, 100, 107, 107, 132, 132, 139, 139, 150, 150, 156, 156, 159, 159, 172, 172, 185, 185, 201, 201, 211, 211, 217, 217, 227, 227, 245, 245, 250, 250, 263, 263, 275, 275, 285, 285, 287, 287, 296, 296, 298, 298, 314, 314, 325, 325, 330, 330, 344, 344, 348, 348, 375, 375, 376, 376, 398, 398, 409, 409, 429, 429, 432, 432, 441, 441, 453, 453, 474, 474, 545, 545, 592, 592, 637, 637], "q = (1/2, 0, 1/2)": [48, 48, 62, 62, 78, 78, 96, 96, 102, 102, 111, 111, 124, 124, 130, 130, 142, 142, 151, 151, 163, 163, 164, 164, 182, 182, 197, 197, 209, 209, 218, 218, 227, 227, 244, 244, 251, 251, 271, 271, 277, 277, 279, 279, 289, 289, 298, 298, 312, 312, 320, 320, 326, 326, 332, 332, 338, 338, 346, 346, 373, 373, 382, 382, 398, 398, 409, 409, 420, 420, 430, 430, 435, 435, 452, 452, 458, 458, 555, 555, 611, 611, 634, 634]}, "dispersion_cm-1": {"(ζ, 0, 0)": {"ζ = 0": [-31, 0, 0, 0, 39, 51, 67, 80, 92, 93, 98, 98, 109, 121, 133, 134, 138, 142, 159, 161, 162, 166, 173, 176, 181, 184, 190, 190, 198, 208, 209, 214, 219, 233, 245, 246, 246, 255, 257, 260, 265, 274, 277, 279, 279, 281, 296, 298, 306, 310, 312, 318, 323, 323, 341, 350, 351, 354, 362, 370, 370, 389, 393, 400, 402, 402, 403, 405, 418, 422, 427, 438, 439, 440, 456, 456, 458, 472, 519, 565, 575, 604, 626, 629], "ζ = 1/12*": [-32, 15, 15, 26, 42, 52, 65, 80, 88, 96, 98, 102, 108, 122, 129, 136, 140, 143, 159, 160, 160, 168, 173, 175, 180, 183, 188, 191, 200, 207, 208, 214, 219, 234, 243, 247, 248, 254, 257, 261, 265, 274, 276, 278, 279, 285, 295, 299, 306, 310, 313, 317, 323, 323, 341, 349, 351, 352, 362, 369, 370, 388, 393, 400, 401, 401, 403, 406, 418, 421, 427, 437, 437, 442, 456, 456, 457, 471, 520, 564, 579, 605, 626, 630], "ζ = 1/2*": [30, 37, 53, 71, 84, 84, 93, 97, 101, 103, 106, 109, 115, 119, 121, 139, 145, 151, 154, 159, 160, 165, 168, 174, 177, 188, 189, 190, 195, 208, 209, 218, 221, 241, 243, 245, 251, 261, 264, 268, 268, 277, 278, 284, 287, 289, 293, 301, 308, 312, 312, 318, 320, 328, 333, 336, 340, 348, 351, 360, 366, 374, 381, 387, 395, 403, 406, 410, 413, 420, 424, 428, 434, 443, 446, 448, 458, 460, 543, 566, 600, 624, 628, 641], "ζ = 1": [-28, 24, 41, 66, 79, 84, 96, 99, 100, 109, 115, 116, 127, 130, 132, 138, 144, 149, 151, 158, 162, 176, 186, 187, 189, 198, 198, 203, 209, 218, 229, 231, 234, 237, 245, 252, 254, 256, 260, 262, 265, 277, 280, 283, 285, 291, 292, 299, 302, 308, 312, 313, 325, 326, 327, 330, 336, 340, 341, 345, 346, 357, 369, 388, 400, 409, 413, 414, 414, 414, 415, 417, 431, 446, 458, 460, 461, 474, 559, 570, 588, 591, 654, 655]}, "(0, ζ, 0)": {"ζ = 0": [-31, 0, 0, 0, 39, 51, 67, 92, 93, 98, 98, 109, 117, 121, 133, 134, 138, 142, 156, 161, 162, 166, 173, 178, 181, 183, 190, 190, 205, 208, 209, 214, 219, 219, 246, 246, 255, 256, 257, 260, 265, 277, 277, 279, 279, 293, 298, 298, 308, 310, 312, 323, 323, 330, 341, 349, 350, 351, 361, 365, 370, 370, 389, 400, 402, 402, 403, 405, 418, 422, 427, 438, 439, 456, 456, 458, 471, 471, 517, 538, 565, 604, 607, 629], "ζ = 1/2*": [24, 38, 59, 68, 68, 75, 88, 92, 94, 104, 114, 121, 128, 133, 135, 137, 137, 150, 153, 157, 162, 165, 172, 172, 183, 186, 202, 202, 203, 207, 215, 219, 224, 236, 238, 245, 255, 259, 259, 261, 271, 272, 275, 279, 284, 292, 293, 297, 299, 312, 321, 323, 323, 325, 330, 332, 344, 345, 348, 354, 361, 370, 378, 383, 401, 402, 412, 413, 414, 420, 435, 435, 438, 446, 450, 455, 470, 478, 524, 553, 585, 602, 630, 642], "ζ = 1": [-28, 24, 41, 66, 79, 84, 96, 99, 100, 109, 115, 116, 127, 130, 132, 138, 144, 149, 151, 158, 162, 176, 186, 187, 189, 198, 198, 203, 209, 218, 229, 231, 234, 237, 245, 252, 254, 256, 260, 262, 265, 277, 280, 283, 285, 291, 292, 299, 302, 308, 312, 313, 325, 326, 327, 330, 336, 340, 341, 345, 346, 357, 369, 388, 400, 409, 413, 414, 414, 414, 415, 417, 431, 446, 458, 460, 461, 474, 559, 570, 588, 591, 654, 655]}, "(0, 0, ζ)": {"ζ = 0": [-31, 0, 0, 0, 39, 52, 67, 80, 92, 93, 98, 99, 109, 121, 133, 134, 138, 142, 156, 161, 162, 172, 173, 176, 183, 183, 190, 190, 198, 208, 209, 219, 219, 233, 246, 246, 255, 256, 257, 260, 265, 267, 277, 277, 279, 279, 296, 298, 301, 310, 312, 318, 323, 323, 341, 349, 350, 351, 354, 365, 370, 370, 389, 402, 402, 403, 405, 411, 418, 422, 427, 439, 440, 456, 456, 458, 471, 472, 538, 565, 575, 604, 608, 629], "ζ = 1/2*": [26, 38, 40, 69, 76, 81, 87, 90, 95, 100, 101, 112, 113, 122, 125, 127, 137, 148, 148, 150, 159, 174, 175, 189, 193, 194, 196, 200, 208, 209, 214, 218, 234, 238, 240, 245, 246, 251, 264, 270, 273, 277, 279, 281, 282, 282, 289, 300, 300, 304, 310, 326, 326, 328, 329, 335, 341, 348, 354, 356, 356, 364, 381, 392, 394, 408, 413, 413, 415, 423, 424, 428, 429, 449, 457, 459, 467, 473, 557, 561, 584, 596, 631, 646], "ζ = 1": [-28, 24, 41, 66, 79, 84, 96, 99, 100, 109, 115, 116, 127, 130, 132, 138, 144, 149, 151, 158, 162, 176, 186, 187, 189, 198, 198, 203, 209, 218, 229, 231, 234, 237, 245, 252, 254, 256, 260, 262, 265, 277, 280, 283, 285, 291, 292, 299, 302, 308, 312, 313, 325, 326, 327, 330, 336, 340, 341, 345, 346, 357, 369, 388, 400, 409, 413, 414, 414, 414, 415, 417, 431, 446, 458, 460, 461, 474, 559, 570, 588, 591, 654, 655]}}, "density_of_states": {"bin_width_cm-1": 40, "percent_of_modes": [1, 5, 9, 9, 8, 9, 10, 11, 10, 6, 9, 6, 0, 1, 2, 3, 1], "percent_imaginary": 0.1}, "mean_frequency_cm-1": null, "zero_point_energy_meV_per_atom": null, "vibrational_entropy_J_per_K_mol_atoms": null, "isochoric_heat_capacity_J_per_K_mol_atoms": null}, "ground_state": {"method": "r²SCAN", "program": "our DFT code", "energy_above_hull_meV_per_atom": 70, "magnetic_order": "ferromagnetic", "kind_of_order_is_decided_in_this_method": false}, "notes_on_the_results": {"notes": ["There are imaginary modes at 2 of the 5 wavevectors that were calculated. The lowest calculated mode is 31i cm⁻¹ at Γ. It has 93% of its kinetic energy on F. F moves furthest. So the crystal would distort at 0 K, unless zero-point motion prevents it. Heat can make such a structure stable, which harmonic phonons can't show.", "The optical frequencies at Γ are without the shift of the longitudinal modes, which takes none above the highest.", "The sums over the modes don't count as values, since they need every mode to be real. With every imaginary mode, which is 0.1% of all, taken as a real one of the same size, the sums over the zone give a mean frequency of 282 cm⁻¹, a zero-point energy of 52.4 meV per atom, and at 298 K an entropy of 23.7 and a heat capacity of 20.9 J/(K·mol of atoms). The lowest gap in the spectrum runs from 478 to 517 cm⁻¹.", "The forces are those of its calculated ferromagnetic order at 0 K.", "The remaining notes are on the crystal's structure and ground state.", "The magnetic order is undecided, since the lowest states are too close to rank with confidence."]}, "run_times": {"this_property": ["Our DFT code, r²SCAN single point, 108 runs (spin-polarised): from 17 s (28 atoms, 4×4×4 k-mesh) to 2.5 min (56 atoms, 32 k-points) on 16 vCPUs, summing to 2.2 h.", "Our DFT code, PBEsol single point (28 atoms, 3×3×3 k-mesh, spin-polarised): 25 s on 4 vCPUs (Intel Xeon).", "Our DFT code, PBEsol single point, 2 runs (28 atoms, spin-polarised): 13 s (96 k-points) and 17 s (128 k-points) on 16 vCPUs (Intel Xeon).", "Our DFT code, PBEsol relaxation (28 atoms, 45 k-points, spin-polarised, 6 steps): 12 s on 16 vCPUs (Intel Xeon).", "Our DFT code, PBEsol single point with band energies, 2 runs (28 atoms, 96 k-points, spin-polarised): 15 s (bands at 11 k-points) and 36 s (bands at 75 k-points) on 16 vCPUs (Intel Xeon).", "Our DFT code, PBEsol DFPT permittivity and Born charges with their ground state (28 atoms, 96 k-points, further k-points of its own for the field's response, spin-polarised): 1.7 min on 16 vCPUs (Intel Xeon).", "phonopy, phonon spectrum and thermal properties from given force constants (28 atoms): 7 s on 4 vCPUs (AMD EPYC).", "phonopy, phonon density of states from given force constants (28 atoms): 3 s on 4 vCPUs (AMD EPYC).", "phonopy, phonon dispersion from given force constants (28 atoms): 2 s on 4 vCPUs (AMD EPYC).", "Together these used 35 vCPU-hours."]}}